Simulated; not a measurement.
{"formula": "Ca2WMoO6", "space_group": "C2/m", "property": "band gap", "method": {"name": "HSE06, without phonons or spin–orbit coupling", "program": "dft", "known_error": "In our one test on a magnet of a 4d or 5d metal HSE06's gap was about 2 eV wider than the measured one, and in 44 magnetic insulators of 3d metals it missed by 0.7 eV on average."}, "notes": ["The least direct gap is taken within one spin.", "HSE06's band edges were sought on its k-mesh, at points where the ground state's bands lie at or near their edges, and where its own levels pointed to a narrower gap. So a place that symmetry doesn't fix is usually taken from those bands, and is only rough.", "Spin–orbit coupling, which is left out, may change this gap.", "An atomic sphere holds only a third to three quarters of a 4d or 5d ion's spin.", "Coordinates of k are in the reciprocal axes of the conventional cell.", "The remaining notes are on the crystal's structure and ground state.", "The gap in r²SCAN+U may be too narrow, but a U on Mo or W can also open a gap in a crystal that is really a metal.", "The magnetic orders were compared without spin–orbit coupling, which is strong on W, and can change which is lowest.", "r²SCAN+U can choose the wrong magnetic order, or give one to a crystal that really has none."], "caution": "Some of these results are doubtful; see the notes after them.", "structure": {"cell": {"a": 9.555, "b": 5.643, "c": 5.609, "beta": 125.7}, "sites": [["Ca", "4i", 0.2508, 0, 0.7771], ["W", "2a", 0, 0, 0], ["Mo", "2d", 0, 0.5, 0.5], ["O", "4i", 0.2349, 0, 0.3418], ["O", "8j", 0.0609, 0.2445, 0.8172]], "relaxed_in": "r²SCAN+U (U = 3 eV on W and 2.7 eV on Mo)", "starting_structure": "a calculated one from the Alexandria database"}, "values": {"band_gap_eV": 0.54, "gap_type": "indirect", "valence_top_at": "near k = (0.01, 0.5, −0.5)", "conduction_bottom_at": "Γ", "least_direct_gap_eV": 0.93, "least_direct_gap_at": "zone-boundary point k = (0.5, 0.5, −0.5)", "band_gap_with_spin_orbit_eV": null, "sizes_of_the_largest_moments_within_atomic_spheres_μB": {"Mo": 1.59, "W": 0.34}}, "ground_state": {"method": "r²SCAN+U", "program": "dft", "energy_above_hull_meV_per_atom": 45, "band_gap_eV": 0.88, "band_gap_with_spin_orbit_eV": 0.89, "magnetic_order": "ferrimagnetic", "kind_of_order_is_decided_in_this_method": false}, "notes_on_the_results": {"notes": ["Both edges belong to the minority spin.", "HSE06 can hold up moments and open a false gap in a compound of a 4d or 5d metal that is really a metal, as many ruthenates and molybdates are.", "HSE06 with spin–orbit coupling isn't set up here for magnets. The change that the coupling makes in r²SCAN+U would leave a gap of 0.55 eV, but what it does to this partly filled shell there needn't hold in HSE06.", "The remaining notes are on the crystal's structure and ground state.", "Another structure of this formula, one from the Materials Project in space group P2_1/c, lies 26 meV per atom below the crystal.", "The lowest calculated mixture of competing phases rests on the fitted energy of Mo, with which that metal's compounds are usually off by 0.1 eV for each of its atoms, and seldom by over 0.3. Alloys and other metal-rich compounds of Mo are left out in r²SCAN+U, and one of them might lower the mixture.", "The magnetic order is undecided, since the runs disagree on how the lowest states rank.", "Against the structure on which the magnetic orders were first compared, the lowest one's relaxation strains the crystal by up to 1.9% and shifts atoms by up to 0.05 Å."]}, "run_times": {"this_property": ["HSE06 single point with band energies, 2 runs (10 atoms, 60 k-points, bands at 5 k-points, spin-polarised): 25 to 27 s each on 16 vCPUs.", "PBEsol+U single point, 2 runs (10 atoms, 3×3×3 k-mesh, spin-polarised): 5 to 7 s each on 4 vCPUs (AMD EPYC).", "PBEsol+U search for the lowest filling of the orbitals (10 atoms, 3×3×3 k-mesh, spin-polarised, light settings): 27 s on 4 vCPUs (AMD EPYC).", "Together these used 16 vCPU-minutes."]}}